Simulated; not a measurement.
{"formula": "K2AgSbS4", "space_group": "Pnn2", "property": "point defect", "of": {"defect": "Ag vacancy", "site": ["Ag", "2a", 0, 0, 0.5125]}, "method": {"name": "r²SCAN+rVV10 supercell at one k-point, searched from several starting structures in PBEsol, corrected for its size, and set against HSE06's band edges", "program": "VASP 6.6.1, with our DFT code for the band edges and the permittivity, and pydefect 0.10.1 for the correction", "known_error": "This sort of defect wasn't checked systematically, but donors' levels deeper than 0.1 eV were 0.4 eV from measured ones on average, and anion vacancies' 0.6 eV, and localised holes were up to 0.8 eV too deep; formation energies were 0.5 eV off for Schottky and Frenkel pairs, nearly all in halides, and a like calculation of neutral oxygen vacancies was 0.8 eV off."}, "notes": ["The remaining notes are on the crystal's structure and ground state.", "r²SCAN+rVV10 puts Cu's and Ag's filled d levels too high, so such a compound's gap is typically 0.6 to 1.1 eV too narrow, and can close."], "caution": "Some of these results are doubtful; see the notes after them.", "structure": {"cell": {"a": 10.212, "b": 10.494, "c": 7.852}, "sites": [["K", "2a", 0, 0, 0], ["K", "2b", 0, 0.5, 0.3376], ["K", "4c", 0.2548, 0.2291, 0.4994], ["Ag", "2a", 0, 0, 0.5125], ["Ag", "2b", 0, 0.5, 0.7968], ["Sb", "4c", 0.2281, 0.7742, 0.5001], ["S", "4c", 0.0449, 0.7974, 0.3196], ["S", "4c", 0.075, 0.2783, 0.8438], ["S", "4c", 0.2145, 0.9486, 0.6881], ["S", "4c", 0.2182, 0.577, 0.64]], "relaxed_in": "r²SCAN+rVV10", "starting_structure": "a measured one from the Crystallography Open Database"}, "values": {"host_band_gap_eV": 2.2, "stable_charges": [0, -1], "further_charges_may_be_stable": true, "transition_levels": [{"charges": "0/-1", "above_valence_band_eV": 0.37, "below_conduction_band_eV": 1.83, "kind": "hole localised at the defect"}], "formation_energy_with_fermi_level_at_valence_band_top_eV": {"0": 0.65, "-1": 1.02}, "formation_energy_with_fermi_level_in_mid_gap_eV": -0.08, "growth_for_these_energies": {"favours_the_defect": "most", "chemical_potentials_from_elements_at_0_K_eV": {"Ag": -0.15}, "in_equilibrium_with": ["solid AgS₂ (structure by analogy)", "solid KAg₅S₃ from the Materials Project", "solid KSbS₂ from the Materials Project", "solid K₃SbS₄ from the Materials Project"]}, "unpaired_electrons": {"0": 1, "-1": 0}}, "ground_state": {"method": "r²SCAN+rVV10", "program": "our DFT code", "energy_above_hull_meV_per_atom": 2, "magnetic_order": "none"}, "notes_on_the_results": {"notes": ["Charges from +1 to −1 were calculated, in a supercell of 64 atoms whose images lie 12.9 Å apart. There, at one mean-value k-point, away from Γ, VASP relaxed ten defect structures with PBEsol, and then, with r²SCAN+rVV10, the best at each charge that the defect held. A relaxation stops, often at its first step in the second functional, once it is predicted to gain under 4 meV more in the first or 8 meV in the second, and that gain is counted. One that runs out of steps may have up to 50 meV left. The size correction (after Kumagai and Oba) uses a static permittivity of 8.4 to 8.9 by axis. Of two sites it is on the one that is lowest at a charge of −1, by 0.37 eV in PBEsol. Its other charges were started only there, and on another site its levels may differ.", "Aligned by the mean electrostatic potential, HSE06's valence-band top lies 0.42 eV below r²SCAN+rVV10's, and its conduction-band bottom 0.27 eV above r²SCAN+rVV10's, whose gap is 1.51 eV with the supercell's settings. These values leave out spin–orbit coupling, which hardly changes the ground state's gap. Unless it is said below, a deep level stays put while those edges move, so its depth changes by that edge's shift.", "At the level (0/−1) the hole is localised on and around one Ag (one with 4 S neighbours). Its energy is taken from the orbital that it empties, in the distorted cell with that orbital filled, since r²SCAN would spread it out, and moves with the valence-band top from r²SCAN to HSE06. In our tests holes that spread this far over their neighbours came out 0.2 to 0.3 eV too deep in a cell of the usual size. It isn't known whether the defect can turn positive, since no starting structure put a second hole into the first one's distortion.", "At a charge of −1, its 4 nearest S (at first 2.65 Å away) move about 0.1 Å outwards. At a charge of 0 the defect has the localised hole. 22% of its orbital is on one Ag, with 21% on another Ag and 41% in all on six S, up to 8.3 Å away. The first Ag's 4 bonds to S, of 2.47 to 2.67 Å, shorten by between 0.00 and 0.05 Å.", "These energies put the crystal 2 meV per atom above its competing phases of other formulas, which is within the functional's error, so it is taken as level with them, which narrows the chemical potentials' range or fixes them.", "The following capture's numbers are only for information, and aren't settled, since the carrier is loosely trapped, and in GaN such a one's emission came out 0.8 eV too low. At a charge of 0 the defect can capture an electron from the conduction-band bottom, which frees 1.83 eV. The atoms then move, by 3.1 amu^½ Å in mass-weighted distance, and give 0.23 eV to phonons, so the emission peaks at 1.61 eV. Of that relaxation, 0.12 eV is the correction for the cell's size, mostly for the ions' polarisation beyond it. The motion and its forces are only those within the cell. By the forces that set off that motion, the phonons' mean energy is 28 meV, and so the Huang–Rhys factor is 8.0. That makes the band 0.19 eV wide at half its height in the cold, and 0.27 eV at 300 K. The two states' parabolas cross 2.8 eV up, which is the classical barrier to capture without light. Any error in HSE06's gap passes into these energies.", "Whether the perfect crystal traps a hole as deeply isn't known.", "With the Fermi level less than 1.18 eV below the conduction-band bottom its energy is below zero, so it would form until it had pushed the Fermi level back."]}, "run_times": {"this_property": ["Our DFT code, r²SCAN single point (32 atoms, 3×3×3 k-mesh): 34 s on 4 vCPUs (AMD EPYC).", "Our DFT code, r²SCAN single point (32 atoms, 54 k-points): 22 s on 16 vCPUs (AMD EPYC).", "Our DFT code, r²SCAN single point with band energies, 3 runs (32 atoms): from 17 s (36 k-points, bands at 4 k-points) to 43 s (3×3×3 k-mesh, bands at 47 k-points) on 16 vCPUs, summing to 85 s.", "Our DFT code, HSE06 single point with band energies (32 atoms, 12 k-points, bands at 2 k-points): 3.9 min on 32 vCPUs (Intel Xeon).", "Our DFT code, r²SCAN DFPT Γ-point phonons, permittivity and Born charges with their ground state (32 atoms, 24 k-points, further k-points of its own for the field's response): 3.7 min on 16 vCPUs (AMD EPYC).", "pydefect, finite-size charge corrections, 15 runs: 2 to 3 s each on 4 vCPUs (Intel Xeon), summing to 31 s.", "Its runs, timed or not, include those on the perfect crystal, and any on an element, but not those behind its hull of competing phases."]}}